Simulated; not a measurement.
{"material": "YScO₃/LaScO₃ on DyScO₃(001)", "family": "junctions of perovskite oxides", "design": {"substrate": "DyScO3", "face": "001", "first": "YScO3", "second": "LaScO3"}, "junction": "YScO₃/LaScO₃ on DyScO₃(001)", "structure": "perovskite", "substrate": "DyScO₃", "face": "(001)", "method": {"program": "dft", "version": "0.2.0 for most permittivities and relaxations of superlattices", "settings": "PAW at 520 eV. Each layer is relaxed in r²SCAN as a strained bulk crystal. Its band edges are those of a dielectric-dependent hybrid, which is PBE0 with its share of exact exchange set once to the inverse of the layer's electronic permittivity in r²SCAN. r²SCAN adds the shifts from a finer k-mesh and from spin–orbit coupling. The potentials at the atoms of an r²SCAN superlattice line up the two layers, whose middles are held while the interfaces relax, and the barriers are the mean of its two interfaces'."}, "check_against_measurements": {"summary": "The barrier for holes was compared with five measured junctions (Schafranek et al., 2011; Treske et al., 2015; Baniecki et al., 2017; Kim et al., 2019; Hoffmann et al., 2026), which are too few for a verdict. Two of the five are photoemission values that their authors think 0.3 and 0.4 eV too small, and two more junctions were left out since laboratories disagree. Its mean error was 0.58 eV in a value, more than the measured values' mean size of 0.34 eV, and 0.43 eV in a change between two junctions, which beats predicting no change (0.73 eV) only through one of the five. Two barriers calculated as 1.1 eV were measured as 0.16 and 0.30 eV, and one calculated as −0.54 eV as 0.15 eV. HSE06, which hadn't been chosen beforehand, did better on the same five, with 0.37 eV in a value and 0.16 eV in a change. The barrier for electrons did worse than predicting no change, with a mean error of 1.2 eV on six junctions, whose values were derived from valence offsets and gaps, or from tunnelling fits that their authors call underestimates (Kim et al., 2017 and 2019; Cho et al., 2021). Alloys and the gaps are unchecked.", "properties": {"barrier for holes": {"bar": "missed, with too few cases, an error in a change of 0.43 eV, against a bar of 0.35 and 0.73 for predicting no change, and an error in a value of 0.58 eV, against a bar of 0.17", "least_change_taken_as_resolved": "0.75 eV"}}, "failed": {"barrier for electrons": "an error in a change of 0.83 eV, against a bar of 0.13 and 0.27 for predicting no change"}}, "warnings": "An alloy is one small ordered cell, the interfaces are undoped, and the atoms don't vibrate. Whether a layer could be grown, or would relax its strain, separate or take another structure, is untested. Each bulk layer keeps a centre of inversion, so a ferroelectric is calculated unpolarised. The superlattice's free planes can polarise. In five junctions with a titanate, barring their moves in the plane changed the r²SCAN line-up by up to 0.05 eV. Relaxed in the DFT code's r²SCAN, eleven alloys' lattice constants lay from 0.1% below to 0.8% above the interpolated ones, so an alloy's strains can be out by that much. Two B cations in equal amounts are in rock-salt order, whose gap may be far from a random alloy's. The layers share an AO plane at one interface and a BO₂ plane at the other, and the barriers are the mean of the two. Those planes leave no charge even where the cations' valences differ, so any electron gas is left out.", "definitions": "The barrier for electrons is the second layer's conduction edge less the first's, and that for holes is the first's valence edge less the second's. Of the four methods, the last is the result, and the only one that the check against measurements speaks of. The substrate only sets the lattice in the plane. Strain is positive under tension, against a lattice that in an alloy is interpolated linearly between calculated ones.", "barriers_from_the_first_layer_into_the_second_eV": {"r²SCAN": {"electrons": -0.452, "holes": 0.015}, "HSE06": {"electrons": -0.391, "holes": 0.025}, "dielectric-dependent hybrid": {"electrons": -0.464, "holes": -0.065}, "that hybrid with spin–orbit coupling": {"electrons": -0.457, "holes": -0.067}}, "calculated_alignment": "between straddling and staggered, as one barrier is under 0.1 eV", "layers": [{"material": "YScO₃", "is_an_ordered_model_of_an_alloy": false, "strains_along_the_cell_vectors_in_the_plane_percent": [-0.13, -0.13], "principal_strains_in_the_plane_percent": [-0.13, -0.13], "strain_along_the_growth_percent": 0.43, "mean_bonds_A": {"Sc–O": 2.099}, "mean_B_O_B_angles_degrees": {"in the plane": 141.4, "across the plane": 137.0}, "electronic_permittivity_r2scan": 4.35, "share_of_exact_exchange": 0.23, "orbitals_of_the_edges_r2scan": {"valence": {"O 2p": 0.987, "Y 4d": 0.008}, "conduction": {"O 2p": 0.058, "Sc 3d": 0.833, "Y 4d": 0.108}}, "gap_eV": {"r²SCAN": 4.934, "HSE06": 6.189, "dielectric-dependent hybrid": 6.74, "that hybrid with spin–orbit coupling": 6.735}, "structure_before_relaxing_A": {"symbols": ["O", "O", "O", "O", "O", "O", "O", "O", "O", "O", "O", "O", "Sc", "Sc", "Sc", "Sc", "Y", "Y", "Y", "Y"], "cell": [[5.567, 0.0, 0.0], [0.0, 5.567, 0.0], [0.0, 0.0, 7.888946]], "positions": [[1.252575, 1.530925, -0.197219], [4.036075, 1.252575, 0.197219], [1.530925, 4.314425, -0.197219], [4.314425, 4.036075, 0.197219], [0.278356, 0.0, 1.972236], [2.505144, 2.7835, 1.972236], [1.252575, 1.530925, 4.141692], [4.036075, 1.252575, 3.747254], [1.530925, 4.314425, 4.141692], [4.314425, 4.036075, 3.747254], [-0.278356, 0.0, 5.916709], [3.061856, 2.7835, 5.916709], [0.0, 0.0, 0.0], [2.7835, 2.7835, 0.0], [0.0, 0.0, 3.944473], [2.7835, 2.7835, 3.944473], [2.7835, 0.0, 1.972236], [0.0, 2.7835, 1.972236], [2.7835, 0.0, 5.916709], [0.0, 2.7835, 5.916709]]}, "structure_after_relaxing_A": {"symbols": ["O", "O", "O", "O", "O", "O", "O", "O", "O", "O", "O", "O", "Sc", "Sc", "Sc", "Sc", "Y", "Y", "Y", "Y"], "cell": [[5.567, 0.0, 0.0], [0.0, 5.567, 0.0], [0.0, 0.0, 7.916825]], "positions": [[1.086662, 1.700275, 7.381293], [3.870162, 1.083225, 0.535532], [1.696838, 4.483775, 7.381293], [4.480338, 3.866725, 0.535532], [0.716712, 0.308836, 1.979206], [2.066788, 3.092336, 1.979206], [1.086662, 1.700275, 4.493945], [3.870162, 1.083225, 3.422881], [1.696838, 4.483775, 4.493945], [4.480338, 3.866725, 3.422881], [4.850288, -0.308836, 5.937619], [3.500212, 2.474664, 5.937619], [0.0, 0.0, 0.0], [2.7835, 2.7835, 0.0], [-0.0, 0.0, 3.958413], [2.7835, 2.7835, 3.958413], [2.876503, -0.310654, 1.979206], [-0.093003, 2.472846, 1.979206], [2.690497, 0.310654, 5.937619], [0.093003, 3.094154, 5.937619]]}}, {"material": "LaScO₃", "is_an_ordered_model_of_an_alloy": false, "strains_along_the_cell_vectors_in_the_plane_percent": [-2.9, -2.9], "principal_strains_in_the_plane_percent": [-2.9, -2.9], "strain_along_the_growth_percent": 2.51, "mean_bonds_A": {"Sc–O": 2.08}, "mean_B_O_B_angles_degrees": {"in the plane": 147.7, "across the plane": 151.8}, "electronic_permittivity_r2scan": 4.66, "share_of_exact_exchange": 0.215, "orbitals_of_the_edges_r2scan": {"valence": {"O 2p": 0.958, "Sc 3p": 0.005, "La 5p": 0.011, "La 5d": 0.019, "La 4f": 0.006}, "conduction": {"O 2p": 0.029, "Sc 3d": 0.633, "La 5d": 0.12, "La 4f": 0.216}}, "gap_eV": {"r²SCAN": 4.498, "HSE06": 5.824, "dielectric-dependent hybrid": 6.212, "that hybrid with spin–orbit coupling": 6.212}, "structure_before_relaxing_A": {"symbols": ["O", "O", "O", "O", "O", "O", "O", "O", "O", "O", "O", "O", "Sc", "Sc", "Sc", "Sc", "La", "La", "La", "La"], "cell": [[5.567, 0.0, 0.0], [0.0, 5.567, 0.0], [0.0, 0.0, 8.25119]], "positions": [[1.252575, 1.530925, -0.206297], [4.036075, 1.252575, 0.206297], [1.530925, 4.314425, -0.206297], [4.314425, 4.036075, 0.206297], [0.278326, 0.0, 2.062798], [2.505174, 2.7835, 2.062798], [1.252575, 1.530925, 4.331892], [4.036075, 1.252575, 3.919298], [1.530925, 4.314425, 4.331892], [4.314425, 4.036075, 3.919298], [-0.278326, 0.0, 6.188393], [3.061826, 2.7835, 6.188393], [0.0, 0.0, 0.0], [2.7835, 2.7835, 0.0], [0.0, 0.0, 4.125595], [2.7835, 2.7835, 4.125595], [2.7835, 0.0, 2.062798], [0.0, 2.7835, 2.062798], [2.7835, 0.0, 6.188393], [0.0, 2.7835, 6.188393]]}, "structure_after_relaxing_A": {"symbols": ["O", "O", "O", "O", "O", "O", "O", "O", "O", "O", "O", "O", "Sc", "Sc", "Sc", "Sc", "La", "La", "La", "La"], "cell": [[5.567, 0.0, 0.0], [0.0, 5.567, 0.0], [0.0, 0.0, 8.310597]], "positions": [[1.124443, 1.661438, 7.885599], [3.907943, 1.122062, 0.424998], [1.659057, 4.444938, 7.885599], [4.442557, 3.905562, 0.424998], [0.506099, 0.13057, 2.077649], [2.277401, 2.91407, 2.077649], [1.124443, 1.661438, 4.580296], [3.907943, 1.122062, 3.730301], [1.659057, 4.444938, 4.580296], [4.442557, 3.905562, 3.730301], [5.060901, -0.13057, 6.232948], [3.289599, 2.65293, 6.232948], [0.0, -0.0, 0.0], [2.7835, 2.7835, 0.0], [-0.0, -0.0, 4.155298], [2.7835, 2.7835, 4.155298], [2.846686, -0.208468, 2.077649], [-0.063186, 2.575032, 2.077649], [2.720314, 0.208468, 6.232948], [0.063186, 2.991968, 6.232948]]}}], "superlattice": {"thicknesses_A": {"LaScO₃": 22.9, "YScO₃": 25.7}, "atoms_held": [1, 3, 6, 8, 11, 14, 17, 20, 23, 26, 29, 31, 34, 36, 39, 42, 45, 48, 51, 53, 56, 59, 63, 66, 70, 73, 76, 79, 82, 85, 89, 92, 95, 98, 102, 105, 108, 111, 115, 118], "structure_before_relaxing_A": {"symbols": ["O", "O", "O", "O", "O", "O", "O", "O", "O", "O", "O", "O", "O", "O", "O", "O", "O", "O", "O", "O", "O", "O", "O", "O", "O", "O", "O", "O", "O", "O", "O", "O", "O", "Sc", "Sc", "Sc", "Sc", "Sc", "Sc", "Sc", "Sc", "Sc", "Sc", "Sc", "La", "La", "La", "La", "La", "La", "La", "La", "La", "La", "La", "O", "O", "O", "O", "O", "O", "O", "O", "O", "O", "O", "O", "O", "O", "O", "O", "O", "O", "O", "O", "O", "O", "O", "O", "O", "O", "O", "O", "O", "O", "O", "O", "O", "O", "O", "O", "O", "O", "O", "Sc", "Sc", "Sc", "Sc", "Sc", "Sc", "Sc", "Sc", "Sc", "Sc", "Sc", "Sc", "Sc", "Y", "Y", "Y", "Y", "Y", "Y", "Y", "Y", "Y", "Y", "Y", "Y", "Y"], "cell": [[5.567, 0.0, 0.0], [0.0, 5.567, 0.0], [0.0, 0.0, 48.583823]], "positions": [[1.124443, 1.661438, 48.158825], [1.124443, 1.661438, 7.885599], [1.124443, 1.661438, 16.196196], [3.907943, 1.122062, 8.735595], [3.907943, 1.122062, 17.046192], [1.659057, 4.444938, 48.158825], [1.659057, 4.444938, 7.885599], [1.659057, 4.444938, 16.196196], [4.442557, 3.905562, 8.735595], [4.442557, 3.905562, 17.046192], [0.506099, 0.13057, 2.077649], [0.506099, 0.13057, 10.388246], [0.506099, 0.13057, 18.698843], [2.277401, 2.91407, 2.077649], [2.277401, 2.91407, 10.388246], [2.277401, 2.91407, 18.698843], [1.124443, 1.661438, 4.580296], [1.124443, 1.661438, 12.890893], [1.124443, 1.661438, 21.20149], [3.907943, 1.122062, 3.730301], [3.907943, 1.122062, 12.040898], [3.907943, 1.122062, 20.351495], [1.659057, 4.444938, 4.580296], [1.659057, 4.444938, 12.890893], [1.659057, 4.444938, 21.20149], [4.442557, 3.905562, 3.730301], [4.442557, 3.905562, 12.040898], [4.442557, 3.905562, 20.351495], [5.060901, 5.43643, 6.232948], [5.060901, 5.43643, 14.543545], [3.289599, 2.65293, 6.232948], [3.289599, 2.65293, 14.543545], [3.289599, 2.65293, 22.854142], [0.0, 0.0, 0.0], [0.0, 0.0, 8.310597], [0.0, 0.0, 16.621194], [2.7835, 2.7835, 8.310597], [2.7835, 2.7835, 16.621194], [0.0, 0.0, 4.155298], [0.0, 0.0, 12.465895], [0.0, 0.0, 20.776492], [2.7835, 2.7835, 4.155298], [2.7835, 2.7835, 12.465895], [2.7835, 2.7835, 20.776492], [2.846686, 5.358532, 2.077649], [2.846686, 5.358532, 10.388246], [2.846686, 5.358532, 18.698843], [5.503814, 2.575032, 2.077649], [5.503814, 2.575032, 10.388246], [5.503814, 2.575032, 18.698843], [2.720314, 0.208468, 6.232948], [2.720314, 0.208468, 14.543545], [0.063186, 2.991968, 6.232948], [0.063186, 2.991968, 14.543545], [0.063186, 2.991968, 22.854142], [1.086662, 1.700275, 24.297816], [1.086662, 1.700275, 32.214641], [1.086662, 1.700275, 40.131466], [3.870162, 1.083225, 25.36888], [3.870162, 1.083225, 33.285705], [3.870162, 1.083225, 41.20253], [3.870162, 1.083225, 0.535532], [1.696838, 4.483775, 24.297816], [1.696838, 4.483775, 32.214641], [1.696838, 4.483775, 40.131466], [4.480338, 3.866725, 25.36888], [4.480338, 3.866725, 33.285705], [4.480338, 3.866725, 41.20253], [4.480338, 3.866725, 0.535532], [0.716712, 0.308836, 26.812554], [0.716712, 0.308836, 34.729379], [0.716712, 0.308836, 42.646204], [2.066788, 3.092336, 26.812554], [2.066788, 3.092336, 34.729379], [2.066788, 3.092336, 42.646204], [1.086662, 1.700275, 29.327293], [1.086662, 1.700275, 37.244118], [1.086662, 1.700275, 45.160943], [3.870162, 1.083225, 28.256229], [3.870162, 1.083225, 36.173054], [3.870162, 1.083225, 44.089879], [1.696838, 4.483775, 29.327293], [1.696838, 4.483775, 37.244118], [1.696838, 4.483775, 45.160943], [4.480338, 3.866725, 28.256229], [4.480338, 3.866725, 36.173054], [4.480338, 3.866725, 44.089879], [4.850288, 5.258164, 22.854142], [4.850288, 5.258164, 30.770967], [4.850288, 5.258164, 38.687792], [4.850288, 5.258164, 46.604617], [3.500212, 2.474664, 30.770967], [3.500212, 2.474664, 38.687792], [3.500212, 2.474664, 46.604617], [0.0, 0.0, 24.833348], [0.0, 0.0, 32.750173], [0.0, 0.0, 40.666998], [2.7835, 2.7835, 24.833348], [2.7835, 2.7835, 32.750173], [2.7835, 2.7835, 40.666998], [2.7835, 2.7835, -0.0], [0.0, 0.0, 28.791761], [0.0, 0.0, 36.708586], [0.0, 0.0, 44.625411], [2.7835, 2.7835, 28.791761], [2.7835, 2.7835, 36.708586], [2.7835, 2.7835, 44.625411], [2.876503, 5.256346, 26.812554], [2.876503, 5.256346, 34.729379], [2.876503, 5.256346, 42.646204], [5.473997, 2.472846, 26.812554], [5.473997, 2.472846, 34.729379], [5.473997, 2.472846, 42.646204], [2.690497, 0.310654, 22.854142], [2.690497, 0.310654, 30.770967], [2.690497, 0.310654, 38.687792], [2.690497, 0.310654, 46.604617], [0.093003, 3.094154, 30.770967], [0.093003, 3.094154, 38.687792], [0.093003, 3.094154, 46.604617]]}, "structure_after_relaxing_A": {"symbols": ["O", "O", "O", "O", "O", "O", "O", "O", "O", "O", "O", "O", "O", "O", "O", "O", "O", "O", "O", "O", "O", "O", "O", "O", "O", "O", "O", "O", "O", "O", "O", "O", "O", "Sc", "Sc", "Sc", "Sc", "Sc", "Sc", "Sc", "Sc", "Sc", "Sc", "Sc", "La", "La", "La", "La", "La", "La", "La", "La", "La", "La", "La", "O", "O", "O", "O", "O", "O", "O", "O", "O", "O", "O", "O", "O", "O", "O", "O", "O", "O", "O", "O", "O", "O", "O", "O", "O", "O", "O", "O", "O", "O", "O", "O", "O", "O", "O", "O", "O", "O", "O", "Sc", "Sc", "Sc", "Sc", "Sc", "Sc", "Sc", "Sc", "Sc", "Sc", "Sc", "Sc", "Sc", "Y", "Y", "Y", "Y", "Y", "Y", "Y", "Y", "Y", "Y", "Y", "Y", "Y"], "cell": [[5.567, 0.0, 0.0], [0.0, 5.567, 0.0], [0.0, 0.0, 48.583823]], "positions": [[1.113867, 1.677555, 48.082233], [1.124443, 1.661438, 7.885599], [1.122536, 1.662027, 16.202697], [3.907943, 1.122062, 8.735595], [3.906436, 1.121846, 17.041716], [1.669443, 4.461058, 48.082189], [1.659057, 4.444938, 7.885599], [1.656106, 4.442535, 16.18908], [4.442557, 3.905562, 8.735595], [4.441971, 3.904206, 17.034936], [0.50125, 0.129898, 2.069426], [0.506099, 0.13057, 10.388246], [0.510757, 0.120943, 18.699968], [2.281913, 2.913352, 2.069489], [2.277401, 2.91407, 10.388246], [2.277387, 2.93012, 18.704253], [1.122, 1.659143, 4.576565], [1.124443, 1.661438, 12.890893], [1.171575, 1.628937, 21.213884], [3.902352, 1.111814, 3.747724], [3.907943, 1.122062, 12.040898], [3.926943, 1.133281, 20.31777], [1.661359, 4.442727, 4.57643], [1.659057, 4.444938, 12.890893], [1.708127, 4.487713, 21.271643], [4.447952, 3.895265, 3.747879], [4.442557, 3.905562, 12.040898], [4.483561, 3.884262, 20.341232], [5.063753, 5.434678, 6.234333], [5.060901, 5.43643, 14.543545], [3.286629, 2.651198, 6.234332], [3.289599, 2.65293, 14.543545], [3.330896, 2.510739, 22.810898], [-0.028495, 0.011819, -0.023617], [0.0, 0.0, 8.310597], [0.000368, -0.003949, 16.620818], [2.7835, 2.7835, 8.310597], [2.782514, 2.786263, 16.620788], [-0.000307, -0.005159, 4.157003], [0.0, 0.0, 12.465895], [-0.007211, 0.002774, 20.790545], [2.78359, 2.778279, 4.157057], [2.7835, 2.7835, 12.465895], [2.801564, 2.799345, 20.782938], [2.839062, 5.3485, 2.096889], [2.846686, 5.358532, 10.388246], [2.847122, 5.366191, 18.701119], [5.511173, 2.56507, 2.096875], [5.503814, 2.575032, 10.388246], [5.505852, 2.56435, 18.676621], [2.722327, 0.206093, 6.2336], [2.720314, 0.208468, 14.543545], [0.06109, 2.989657, 6.233668], [0.063186, 2.991968, 14.543545], [0.0615, 3.016421, 22.790984], [1.15726, 1.641559, 24.331955], [1.086662, 1.700275, 32.214641], [1.087862, 1.699405, 40.129213], [3.941307, 1.124916, 25.385212], [3.870162, 1.083225, 33.285705], [3.873584, 1.086706, 41.200775], [3.858501, 1.077574, 0.445038], [1.752424, 4.50987, 24.300539], [1.696838, 4.483775, 32.214641], [1.695788, 4.482911, 40.129273], [4.496682, 3.871185, 25.34701], [4.480338, 3.866725, 33.285705], [4.477098, 3.870185, 41.200718], [4.491576, 3.861247, 0.445347], [0.73155, 0.301543, 26.823015], [0.716712, 0.308836, 34.729379], [0.724689, 0.312724, 42.648646], [2.063709, 3.1029, 26.808692], [2.066788, 3.092336, 34.729379], [2.059042, 3.096244, 42.648666], [1.079725, 1.702765, 29.32249], [1.086662, 1.700275, 37.244118], [1.094768, 1.691509, 45.190089], [3.868918, 1.088306, 28.252341], [3.870162, 1.083225, 36.173054], [3.881604, 1.09496, 44.078393], [1.682538, 4.475843, 29.344421], [1.696838, 4.483775, 37.244118], [1.689047, 4.475052, 45.190029], [4.464866, 3.878355, 28.238438], [4.480338, 3.866725, 36.173054], [4.469267, 3.87839, 44.078473], [4.883768, 5.409484, 22.816157], [4.845523, 5.257045, 30.771445], [4.850288, 5.258164, 38.687792], [4.847974, 5.260482, 46.594006], [3.498428, 2.475898, 30.767934], [3.500212, 2.474664, 38.687792], [3.502565, 2.477165, 46.59406], [0.034914, -0.013505, 24.843561], [0.0, 0.0, 32.750173], [0.003458, 0.000839, 40.667705], [2.78302, 2.781207, 24.846388], [2.7835, 2.7835, 32.750173], [2.780194, 2.78434, 40.667694], [2.811809, 2.79532, -0.023596], [-0.000802, -0.002559, 28.793278], [0.0, 0.0, 36.708586], [0.004357, -0.000954, 44.625789], [2.777055, 2.790432, 28.788936], [2.7835, 2.7835, 36.708586], [2.779396, 2.782545, 44.62577], [2.893917, 5.268207, 26.785866], [2.876503, 5.256346, 34.729379], [2.886731, 5.257417, 42.64547], [5.466271, 2.463513, 26.820447], [5.473997, 2.472846, 34.729379], [5.463984, 2.47392, 42.645453], [2.685632, 0.301996, 22.777321], [2.688973, 0.31132, 30.770076], [2.690497, 0.310654, 38.687792], [2.685194, 0.310434, 46.631678], [0.094509, 3.094494, 30.775123], [0.093003, 3.094154, 38.687792], [0.098398, 3.0939, 46.631542]]}}, "run_times": ["r²SCAN relaxation of a strained layer in the DFT code, 4 runs (20 atoms): 43 to 106 s each on 16 vCPUs (AMD EPYC, Intel Xeon).", "r²SCAN bands and permittivity of a strained layer in the DFT code, 2 runs (20 atoms): 77 to 102 s each on 16 vCPUs (Intel Xeon).", "r²SCAN, HSE06, dielectric-dependent hybrid and spin–orbit levels of a strained layer in the DFT code, 2 runs (20 atoms): 97 to 160 s each on 16 vCPUs (AMD EPYC).", "r²SCAN relaxation of the superlattice (120 atoms): 175 s on 16 vCPUs (AMD EPYC)."]}